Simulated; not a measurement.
{"material": "amorphous Al₅₀Si₅₀ oxynitride with 50% N", "nominal_atomic_percent": {"Al": 20.83, "N": 29.17, "O": 29.17, "Si": 20.83}, "how_its_cells_were_made": "The learned potential PET-MAD-S 1.6 cooled 6 melts of about 96 atoms (starting temperature 3800 to 4400 K) at 84 to 97 K/ps, with its pressure corrected to DFT's, to 45% of their starting temperature, and then to 300 K in a few ps. VASP, in r²SCAN+rVV10 without spin, then relaxed each glass's atoms and volume at 0 K. Springs kept the hot anions from pairing. So fast a quench leaves more disorder than a real glass has, and the composition may really crystallise or unmix.", "cell": "Number 2 of 6. One cell's values scatter about the glass's.", "atoms_in_the_cell": {"Al": 20, "N": 28, "O": 28, "Si": 20}, "structure": {"method": "A learned potential's quench, last relaxed in r²SCAN+rVV10 by our DFT code.", "cubic_cell_side_angstrom": 10.323, "positions_angstrom": {"Al": [[0.59, 5.65, 0.04], [9.62, 9.03, 0.99], [5.74, 5.39, 1.36], [5.98, 9.23, 4.72], [0.59, 2.45, 10.15], [6.84, 9.22, 8.0], [8.3, 3.73, 7.24], [9.42, 5.48, 5.17], [6.22, 5.35, 5.51], [9.68, 2.84, 5.01], [0.36, 0.44, 8.41], [4.02, 2.69, 1.63], [5.62, 0.04, 0.45], [7.84, 1.67, 9.2], [2.63, 0.25, 0.45], [1.07, 7.73, 4.41], [8.66, 4.48, 10.05], [7.17, 2.65, 1.62], [2.82, 2.35, 4.39], [8.2, 7.63, 6.44]], "N": [[2.44, 6.68, 3.7], [4.49, 4.91, 8.6], [0.59, 1.59, 4.23], [7.58, 0.54, 7.88], [7.78, 7.73, 8.25], [3.8, 5.47, 1.38], [9.3, 6.15, 9.8], [8.71, 0.28, 4.9], [7.51, 3.48, 8.93], [7.14, 1.66, 3.15], [10.18, 7.09, 5.79], [7.13, 9.1, 3.31], [6.62, 5.82, 10.04], [3.17, 3.27, 10.26], [2.14, 5.73, 7.0], [0.89, 5.16, 1.82], [1.85, 1.23, 9.37], [7.0, 9.05, 6.17], [5.88, 1.04, 5.55], [8.41, 3.95, 1.42], [3.13, 0.88, 5.41], [3.73, 9.88, 7.35], [9.61, 4.24, 3.89], [10.01, 4.18, 6.49], [2.84, 8.97, 9.93], [4.57, 6.14, 5.8], [0.73, 10.3, 6.62], [2.34, 8.15, 5.81]], "O": [[0.53, 9.27, 3.99], [6.39, 6.59, 2.44], [2.18, 3.72, 5.25], [1.49, 0.25, 1.75], [9.61, 1.62, 9.24], [0.65, 7.77, 0.86], [0.05, 9.53, 9.72], [4.08, 7.4, 8.13], [2.17, 5.93, 9.7], [6.8, 4.91, 7.17], [9.13, 0.0, 2.06], [1.01, 7.83, 8.26], [7.99, 8.11, 0.81], [2.43, 2.49, 2.62], [0.17, 2.52, 1.63], [4.2, 0.98, 0.93], [6.95, 1.25, 0.36], [5.51, 8.86, 1.26], [4.29, 2.06, 7.82], [4.51, 2.45, 3.57], [6.31, 3.82, 4.73], [8.26, 2.36, 6.11], [7.78, 6.24, 5.33], [4.53, 8.45, 4.3], [5.64, 3.56, 1.43], [1.92, 3.19, 7.78], [5.45, 9.51, 9.16], [0.1, 4.02, 9.75]], "Si": [[2.41, 9.89, 6.25], [3.4, 4.94, 10.05], [6.23, 4.76, 8.73], [7.91, 6.98, 9.73], [7.55, 0.63, 6.2], [3.84, 5.98, 7.37], [0.06, 0.12, 5.0], [8.05, 0.19, 3.28], [9.87, 4.12, 2.26], [1.45, 4.2, 6.61], [1.25, 7.15, 6.84], [6.7, 8.12, 2.03], [3.62, 7.26, 4.87], [3.97, 8.89, 8.68], [2.95, 2.44, 8.77], [2.39, 5.75, 2.3], [1.07, 1.55, 2.6], [4.39, 0.97, 6.57], [6.0, 2.31, 4.26], [1.28, 8.34, 9.77]]}}, "density": {"method": "The volume that VASP's r²SCAN+rVV10 gave after the learned potential's quench.", "known_error": "It was 4% from the measured density (root mean square) in 45 oxide glasses and dense films.", "g_per_cm3": 2.93}, "thermal_conductivity": {"method": "Calculated by the harmonic theory of Allen and Feldman, in r²SCAN+rVV10 without spin, by our plane-wave PAW DFT code. That relaxed the cell's atoms again at its volume, to 0.003 eV/Å, and found its force constants by perturbation theory, at 500 eV and Γ. They were interpolated to 4×4×4 wavevectors, with the long-ranged forces of the Born charges. A mode's diffusivity sums its couplings to the others by the heat flux, and we gave that sum's delta function a Gaussian's standard deviation of 1.7 meV, which is four spacings of the lower half of the modes. The modes have Bose–Einstein statistics, and the structure is frozen at every temperature. Anharmonicity, the long free paths of sound waves, any electrons' heat and a film's interfaces are left out.", "known_error": "It usually reads low, and it failed its check on films. For about 55 bulk oxide glasses at room temperature, it gave a median 0.8 of the measured value, and 0.65 to 1.1 for eight in ten. About a quarter of those were measured as diffusivities, which we multiplied by our own heat capacities. For 19 oxide and nitride films the median was 0.8 too, but that range was 0.5 to 1.6, and it predicted the changes between one laboratory's films no better than assuming none. In–Zn and In–Ga–Zn oxides read 0.45 to 0.75, and no oxide of Hf or Zr could be checked. Other temperatures are nearly unchecked, and the cold values can be much lower still, as Si₃N₄'s was at 100 K.", "cautions": ["Some of these results are doubtful; see the notes after them."], "at_300_k_w_per_m_k": 1.33, "along_x_y_and_z_at_300_k_w_per_m_k": [1.4, 1.28, 1.3], "by_temperature_w_per_m_k": {"100 K": 0.515, "150 K": 0.812, "200 K": 1.04, "250 K": 1.2, "300 K": 1.33, "400 K": 1.49, "500 K": 1.59, "600 K": 1.65}, "notes_on_the_results": {"cautions": ["In this cell, halving or doubling the Gaussian changes the value at 100 K by 10%."]}}, "dielectric_response": {"method": "Perturbation theory in r²SCAN+rVV10 by our DFT code, on a shifted 2×2×2 mesh, with the ions' part from the harmonic modes at Γ. One soft mode can dominate that part in a cell.", "known_error": "These weren't themselves checked against measurements. In 356 oxide cells both constants were a median 2% above those of a method in VASP, whose static constant erred by about 25% against measured oxides. That one was 1.6 to 1.8 times too high for five of nine films with much La or Zr, and only 0.4 to 0.6 of the four highest measured constants, those of Nb₂O₅, SrTa₂O₆, LaLuO₃ and a bismuth borate.", "electronic_dielectric_constant": 3.37, "static_dielectric_constant": 7.95, "mean_born_charges_e": {"Al": 2.74, "N": -2.28, "O": -1.95, "Si": 3.19}}, "run_times": ["r²SCAN+rVV10 relaxation, perturbation theory with a field and Allen–Feldman sums in our DFT code (96 atoms): 287 s on 16 vCPUs (AMD EPYC)."]}